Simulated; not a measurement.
{"step": "WO2I2* → WOI2* + O*", "face": "tetragonal WSi₂(112)", "about": "Part of a network of reactions for the thermal atomic layer deposition of WSi2 on itself. The slab was cut from the crystal at rev-vdW-DF2's lattice (a = 3.226, c = 7.858 Å), and is 8.4 Å thick, with its lowest 57% of atoms held and Si outermost. In rev-vdW-DF2 it had the lowest surface energy of 19 endings of 9 low-index faces that aren't polar, each in its smallest cell, at chemical potentials midway between those of the film's equilibria with its two neighbouring solids. In rev-vdW-DF2's tests of this slab with Cl, CO and an adatom, a finer k-mesh than the energies' moved an energy of adsorption by up to 0.005 eV (0.3%), a wider cell (where the site was the same) by 0.04 eV (2.4%), and more held layers by 0.09 eV (5.5%), where the percentages are of those energies' mean size. Its outer atoms shift off their symmetric places, in patterns that lie within 0.02 eV a cell of one another. The film is taken to be this form of the crystal, though it may grow in another, or be amorphous.", "method": "Plane-wave PAW DFT in our DFT code. rev-vdW-DF2 made the structures and vibrations, from starts that learned potentials proposed, and r²SCAN+rVV10, optB88-vdW and RPBE are single points on those structures. optB88-vdW is close kin to rev-vdW-DF2, so their agreement shows little, and RPBE has no dispersion, so it binds large fragments too weakly. A star marks what is adsorbed. Each fragment is alone in its cell on a clean face, where a film that grows is crowded and rough. Energies are electronic, with no zero-point energy unless they say so. The slab is W24Si60, with its lowest 48 atoms held, in a cell of 1.24 nm² by 25 Å, with a dipole correction. Its k-mesh is 2×2 shifted for structures and 3×3 for energies, which are extrapolated from a Gaussian smearing of 0.2 eV. Each energy had a search for lower electronic states. rev-vdW-DF2's also tested for a magnet, and the other methods have spin only where it found one. Wavenumbers are with the slab held still, so by the reduced mass the stretch of a bond to one of its atoms is too low, by up to about half where that atom is much the lighter. Reactants and products are each at their lowest found, and apart, from runs that aren't among those timed here. Free molecules and solids were relaxed in rev-vdW-DF2 too, in cells and meshes of their own, and each method has one cutoff for them and the slab. Atoms count as bonded within 1.22 times the sum of their covalent radii plus 0.1 Å, and hollows of different stacking aren't told apart.", "search": "The learned potential PET-MAD began 18 scans and 40 guesses with the bonds half made, and refined the lowest, which it also tried at 24 other places. Another learned potential climbed from 32 copies of the lowest tops. DFT tried 2 of the lowest paths, and a lower one may exist. Moves between sites and conformers are taken to be faster than the step. One calculator jumped between all these structures, which is the likely cause of any warning on its trajectory's energy.", "known_errors": ["Against 15 barriers of small molecules on Ru, Rh, Ir and NiAl, derived from measurements (three are those of functionals that match molecular beams, one of them RPBE), the mean absolute error was 0.41 eV (46% of the mean size) in rev-vdW-DF2, 0.50 (55%) in r²SCAN+rVV10, 0.35 (39%) in optB88-vdW and 0.16 (18%) in RPBE. On average rev-vdW-DF2 put the 7 from the gas 0.56 eV (77%) too low, the 5 splittings on the surface 0.29 eV (31%) too low and the 3 recombinations 0.28 eV (22%) too high. In rev-vdW-DF2, 29 differences between them of over 0.2 eV (0.87 on average) were 58% off, and 86% had the right sign. So rev-vdW-DF2 missed our pass mark (0.2 eV and 25%, with differences under 50% off and 85% right in sign). RPBE met it. Trends between faces are barely tested. No measured case had a halogen, a precursor or a large ligand, or was on Mo or a silicide.", "In all 26 whole reactions that were checked against tabulated enthalpies (of metal halides, carbonyls and RuO₄), all four methods put the way from the gaseous precursor to the film too far uphill, by a mean 1.6 to 1.9 eV a molecule (47% to 57% of the mean size). Their spread doesn't show this error, and how it's shared among the steps is unknown.", "A random 162 steps were searched again on PET-MAD alone, about three times as hard and from another seed. In rev-vdW-DF2 its top was over 0.1 eV lower (about 14% of a typical barrier) in 24, and that much higher in 11. Only 10 of the lower ones were converged saddles that lead to the products, and those were at most 0.5 eV lower.", "As a test of the program alone, VASP made r²SCAN+rVV10 single points on the same structures for 1099 steps of smaller fragments without spin. Its barriers differed from our DFT code's by a mean 0.004 eV (0.6% of their mean size), and by at most 0.03."], "outcome": "In DFT a rough band between a minimum of the reactants and one of the products showed no saddle above both, so the top is the highest minimum on it.", "top_above_the_reactants_eV": {"rev-vdW-DF2": 0.43, "r²SCAN+rVV10": 0.37, "optB88-vdW": 0.42, "RPBE": 0.62, "range": "0.25 eV, 54% of their mean size (0.06 eV without RPBE)"}, "top_above_the_free_molecule_eV": {"rev-vdW-DF2": -2.71, "r²SCAN+rVV10": -3.1, "optB88-vdW": -2.79, "RPBE": -0.88, "range": "2.22 eV, 94% of their mean size (0.39 eV without RPBE)", "signs": "agree"}, "reaction_energy_eV": {"rev-vdW-DF2": -0.28, "r²SCAN+rVV10": -0.47, "optB88-vdW": -0.19, "RPBE": -0.1, "range": "0.37 eV, 142% of their mean size (0.28 eV without RPBE)", "signs": "agree"}, "rates": {"about": "By transition-state theory, at kT/h over the highest in free energy of the top and the two sides, with no tunnelling, diffusion or count of equivalent paths. Where two fragments meet, a constant is per site, and is to be multiplied by both coverages. The adsorbate's atoms vibrate harmonically on a rigid slab, with imaginary modes and those under 50 cm⁻¹ raised to that, which understates the entropy of what is loosely bound.", "°C": [200, 300, 400], "forward": {"rev-vdW-DF2_zero_point_change_to_the_top_eV": 0.0, "rev-vdW-DF2_prefactor_over_the_top_at_300_°C_per_s": "1.3e+13", "log10_rate_constant_per_s": {"rev-vdW-DF2": [8.5, 9.4, 10.0], "r²SCAN+rVV10": [9.1, 9.9, 10.4], "optB88-vdW": [8.6, 9.5, 10.1], "RPBE": [6.4, 7.7, 8.6], "range": [2.7, 2.2, 1.8], "range_without_RPBE": [0.6, 0.5, 0.4]}}, "backward": {"rev-vdW-DF2_zero_point_change_to_the_top_eV": 0.0, "rev-vdW-DF2_prefactor_over_the_top_at_300_°C_per_s": "2.7e+13", "log10_rate_constant_per_s": {"rev-vdW-DF2": [5.9, 7.3, 8.3], "r²SCAN+rVV10": [4.4, 6.1, 7.2], "optB88-vdW": [6.9, 8.1, 9.0], "RPBE": [5.7, 7.1, 8.1], "range": [2.5, 2.0, 1.8], "range_without_RPBE": [2.5, 2.0, 1.8]}}, "from_the_gas": {"about": "Of an ideal gas that is trapped at every collision, and then either leaves or takes this step, on 15 sites a nm².", "collisions_per_site_and_s_at_10_Pa": [3700.0, 3400.0, 3100.0], "log10_chance_per_collision": {"rev-vdW-DF2": [0.0, 0.0, 0.0], "r²SCAN+rVV10": [0.0, 0.0, 0.0], "optB88-vdW": [0.0, 0.0, 0.0], "RPBE": [0.0, 0.0, -0.1], "range": [0.0, 0.0, 0.1], "range_without_RPBE": [0.0, 0.0, 0.0]}}}, "in_rev-vdW-DF2": {"apart": {"WO2I2*": "W to 4 Si and 1 W; I to 1 Si; O to 1 Si (×2)", "WOI2*": "W to 5 Si and 2 W; I to 1 Si (×2); O to 1 Si and 1 W", "O*": "O to 2 Si"}, "along_the_path": {"before": {"eV_against_the_top_on_the_structures_mesh": 0.0, "parting_W1–O5_Å": 2.52, "bonded": "W to 4 Si and 1 W; I to 1 Si; O to 1 Si; O to 2 Si"}, "top": {"eV_against_the_top_on_the_structures_mesh": 0.0, "parting_W1–O5_Å": 2.52, "bonded": "W to 4 Si and 1 W; I to 1 Si; O to 1 Si; O to 2 Si"}, "after": {"eV_against_the_top_on_the_structures_mesh": -0.52, "parting_W1–O5_Å": 3.5, "bonded": "W to 3 Si and 1 W; I to 1 Si (×2); O to 1 Si; O to 2 Si"}}, "at_the_top": {"bonds_to_the_slab_Å": {"W1–W(s)": [2.54], "W1–Si(s)": [2.59, 2.65, 3.08, 3.1], "I3–Si(s)": [2.82], "O4–Si(s)": [1.68], "O5–Si(s)": [1.72, 1.73]}, "own_bonds_Å": {"W1–I2": 2.72, "W1–I3": 2.81, "W1–O4": 1.92, "W1–O5": 2.52}, "bader_charge_e": -2.51, "bader_charges_e": {"W1": 1.06, "I2": -0.35, "I3": -0.34, "O4": -1.31, "O5": -1.59}, "work_function_eV": {"clean": 4.63, "with_it": 4.74}, "d_band_centre_of_the_bonded_atoms_when_clean_eV": -0.31, "largest_move_of_a_slab_atom_Å": 0.99, "wavenumbers_cm-1": "22 28 49 65 78 98 131 135 149 186 280 458 527 606 672", "structure_Å": "W1 0.00 0.00 1.25; I2 0.61 -2.31 2.54; I3 -2.48 -0.25 2.55; O4 1.42 1.16 1.82; O5 -0.43 2.45 0.85; W(s) -0.63 -0.18 -1.21; Si(s) 1.75 -1.02 -0.37; Si(s) -1.57 2.10 -0.41; Si(s) 1.25 2.23 0.53; Si(s) -2.43 -1.42 -0.01"}}, "notes": ["Another path has a saddle in rev-vdW-DF2, at +0.44 eV from this top.", "No barrier was sought between the gas and its adsorbed state."], "doubts": ["Some of these results are doubtful; see the notes after them."], "notes_on_the_results": {"doubts": ["WO2I2* moves an atom of the slab by 1.31 Å, so it doesn't simply lie on the face as that was cut.", "WOI2* moves an atom of the slab by 0.93 Å, so it doesn't simply lie on the face as that was cut.", "O* moves distant atoms of the slab by up to 0.49 Å, so its energy may include a change of the face itself.", "The top moves distant atoms of the slab by up to 0.54 Å, so its energy may include a change of the face itself."]}, "run_times": ["a search for a fragment's poses with the learned potential PET-MAD (89 atoms): 652 s on 16 vCPUs (AMD EPYC).", "a search for a step's saddles with the learned potential PET-MAD (89 atoms): 2,151 s on 16 vCPUs (Intel Xeon).", "rev-vdW-DF2 search for a saddle and its ends in our DFT code, with the learned potential PET-MAD choosing the steps (89 atoms): 1,033 s on 16 vCPUs (AMD EPYC).", "rev-vdW-DF2 relaxation of a slab in our DFT code (84 atoms): 26 s on 16 vCPUs (AMD EPYC).", "rev-vdW-DF2 single point on a slab in our DFT code, with a search for lower electronic states, 3 runs (84 to 89 atoms): 16 to 209 s each on 16 vCPUs (AMD EPYC).", "r²SCAN+rVV10 single point on a slab in our DFT code, with a search for lower electronic states, 2 runs (84 to 89 atoms): 82 to 105 s each on 16 vCPUs (AMD EPYC).", "optB88-vdW single point on a slab in our DFT code, with a search for lower electronic states, 2 runs (84 to 89 atoms): 29 to 49 s each on 16 vCPUs (AMD EPYC).", "RPBE single point on a slab in our DFT code, with a search for lower electronic states, 2 runs (84 to 89 atoms): 19 to 42 s each on 16 vCPUs (AMD EPYC).", "searches for saddles and their ends with a learned potential, and not DFT (89 atoms): 19 s on one shared H100.", "rev-vdW-DF2 force constants of an adsorbate by finite differences in our DFT code (89 atoms): 1,149 s on 16 vCPUs (Intel Xeon)."]}